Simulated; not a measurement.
{"formula": "CrNbTe4", "space_group": "P2/m", "property": "plasma frequency and Fermi velocity", "method": {"name": "r²SCAN+rVV10", "program": "The DFT code and BoltzTraP2 26.3.1", "known_error": "In our tests on 28 metals, its plasma frequencies missed the measured ones by 13% in the median and were mostly too high, most of all in the magnets Fe and FeSn, at 1.7 and 2.6 times the measured."}, "notes": ["BoltzTraP2 interpolated the bands from 3587 irreducible k-points. The sums over the Fermi surface are at 300 K, without spin–orbit coupling. The plasma frequency is Drude's, unscreened. All electrons are taken to have one mean free path λ, which isn't calculated. Correlations that make electrons heavier are left out.", "These are the figures of the magnetic order that is given, and can change much with that order.", "The remaining notes are on the crystal's structure and ground state.", "r²SCAN+rVV10 can give a metal moments that are too large, or that the real one lacks, and can choose the wrong order."], "caution": "Some of these results are doubtful; see the notes after them.", "values": {"plasma_frequency_eV": 1.23, "rms_fermi_velocity_1e5_m_per_s": 2.74, "resistivity_times_mean_free_path_1e-16_ohm_m2": 102, "lowest_plasma_frequency_eV": 0.4, "highest_plasma_frequency_eV": 1.64, "resistivity_times_mean_free_path_along_best_axis_1e-16_ohm_m2": 62.9, "resistivity_times_mean_free_path_along_worst_axis_1e-16_ohm_m2": 567}, "structure": {"cell": {"a": 6.457, "b": 3.751, "c": 6.807, "beta": 90.21}, "sites": [["Cr", "1a", 0, 0, 0], ["Nb", "1e", 0.5, 0.5, 0], ["Te", "2m", 0.3233, 0, 0.7423], ["Te", "2n", 0.1596, 0.5, 0.2476]], "relaxed_in": "r²SCAN+rVV10", "starting_structure": "a calculated one from the Alexandria database"}, "ground_state": {"method": "r²SCAN+rVV10", "program": "dft", "energy_above_hull_meV_per_atom": 50, "magnetic_order": "antiferromagnetic"}, "notes_on_the_results": {"notes": ["The plasma frequency is 1.64 eV along b, 1.30 at 2° from a and 0.40 at 2° from the normal to the ab plane, with a root mean square of 1.23. On their own k-mesh, these sums have 0.21 states per eV and atom at the Fermi level.", "The resistivity times λ is 62.9 × 10⁻¹⁶ Ω m² along b, 86.0 along a and 567 normal to the ab plane, with a harmonic mean of 102.", "In this method it has few carriers, whose number rests on a slight overlap of the bands, so these figures are only rough.", "The remaining notes are on the crystal's structure and ground state.", "Spin–orbit coupling takes the ground state's density of states at the Fermi level from 0.23 to 0.29 per eV per atom."]}, "run_times": {"this_property": ["r²SCAN+rVV10 single point with band energies, 15 runs (12 atoms, 256 k-points, spin-polarised): from 35 s (bands at 72 k-points) to 92 s (bands at 638 k-points) on 16 vCPUs (AMD EPYC), summing to 18 min.", "BoltzTraP2, band interpolation and Boltzmann transport, 4 runs (12 atoms, 12 bands): from 3 s (72 irreducible k-points) to 7 s (1,276 irreducible k-points) on 4 vCPUs, summing to 16 s.", "BoltzTraP2, band interpolation and Boltzmann transport (12 atoms, 12 bands, 3,587 irreducible k-points): 30 s on 32 vCPUs (Intel Xeon).", "Together these used 5.0 vCPU-hours."]}}